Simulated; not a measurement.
{"material": "amorphous Si₂₁Te₇₉", "family": "selector and phase-change alloys", "design": {"base": "Te", "second": "Si", "second_percent": 21, "third": null, "third_percent": 0, "fourth": null, "fourth_percent": 0}, "nominal_atomic_percent": {"Si": 21.0, "Te": 79.0}, "method": "One cell of this glass, which learned potentials quenched from the melt and DFT then relaxed. One cell's values scatter about the glass's. The melts were cooled under a load, which was chosen to bring six trial glasses near their measured densities. So fast a quench leaves more disorder than a real glass has, and the composition may really crystallise or unmix. VASP then calculated the cells in r²SCAN+rVV10 at one k-point, without spin. A cell counts as relaxed if no force is over 0.15 eV/Å. A learned potential proposes how the ions follow a strain or a field, and directions in which it slides are pinned. That can leave one cell's modulus a fifth too high. The moduli are Voigt's averages, an upper bound. Neighbours are counted within 0.4 Å of the sum of their covalent radii but not across four-membered rings, and their means are over the atoms. The mean bond length averages each kind of bond's median. The formation energy is from the elements' crystals and molecules, whose runs had their own cutoff and k-meshes, with no correction. The electrons' responses are plain r²SCAN's. The spectrum is of independent electrons on a finer mesh, with the empty bands raised by HSE06's shift. Tauc's line is fitted where α is 100,000 to 400,000 per cm. The index is at 1550 nm, from that spectrum alone. The index leaves out the defects' absorption, below the Tauc gap or under 0.25 eV in r²SCAN. A nearly gapless cell's index can be a fifth from the others'.", "check_against_measurements": {"summary": "Against measurements on chalcogenide films and glasses, this method's mean error, and its root-mean-square error in a change, were: density 3% low and 4% (32 cases, and 1 with no value); Young's modulus 14% low and 20% (32 cases); index 7% high and 11% (18 cases); dielectric constant κ 4% high and 24% (8 cases, and 2 with no value); Tauc gap 22% low and 29% (27 cases). Over amorphous materials of all sorts, they were 1% high and 2% for 50 bond lengths, and 1% high and 13% for 53 coordination numbers. Between like materials the Tauc gap did no better than predicting no change. There were too few cases to judge dielectric constant κ. No formation energy or thermal conductivity was compared.", "properties": {"density": {"bar": "met", "least_change_taken_as_resolved": "10%"}, "Young's modulus": {"bar": "missed, with an error in a change of 20%, against a bar of 13% and 44% for predicting no change", "least_change_taken_as_resolved": "22%"}, "refractive index": {"bar": "missed, with an error in a change of 11%, against a bar of 3.5% and 22% for predicting no change", "least_change_taken_as_resolved": "13%"}, "mean bond length": {"bar": "missed, with an error in a change of 2.7% among films, against a bar of 2% and 22% for predicting no change", "least_change_taken_as_resolved": "4%"}, "mean coordination number": {"bar": "missed, with an error in a change of 13% (15% among films), against a bar of 10% and 69% for predicting no change", "least_change_taken_as_resolved": "17%"}}, "failed": {"Tauc gap, between like materials": "an error in a change of 29%, against a bar of 9% and 24% for predicting no change"}}, "atoms_in_the_cell": {"Si": 21, "Te": 79}, "density_g_per_cm3": 4.933, "youngs_modulus_gpa": 18.229, "mean_coordination": 2.48, "mean_bond_length_angstrom": 2.631, "formation_energy_ev_per_atom": 0.046, "bulk_modulus_gpa": 13.725, "shear_modulus_gpa": 7.128, "failures": [], "structure_from_the_learned_potential": {"cubic_cell_side_angstrom": 15.224, "positions_angstrom": {"Si": [[4.491, 6.395, 7.675], [5.323, 14.686, 5.562], [5.428, 12.611, 11.108], [13.265, 5.267, 0.453], [9.576, 13.396, 0.676], [14.845, 1.3, 6.476], [11.62, 9.364, 3.007], [4.679, 1.095, 10.852], [13.221, 11.99, 9.396], [1.701, 14.076, 4.879], [7.771, 13.37, 3.244], [11.105, 1.674, 0.68], [6.728, 6.819, 14.043], [3.513, 8.337, 3.221], [11.995, 10.025, 7.205], [4.833, 6.385, 5.347], [12.131, 5.631, 2.466], [6.169, 9.079, 11.79], [1.697, 6.736, 9.022], [8.044, 5.851, 6.553], [1.54, 11.589, 2.196]], "Te": [[11.5, 14.411, 11.739], [11.108, 11.742, 14.67], [10.835, 11.636, 8.771], [14.897, 1.909, 1.374], [2.788, 5.996, 3.94], [0.827, 7.826, 0.146], [0.647, 1.53, 14.002], [3.596, 13.042, 1.863], [5.572, 8.697, 4.683], [1.165, 6.967, 11.498], [6.459, 0.294, 3.475], [1.616, 9.821, 3.974], [12.503, 5.287, 11.391], [12.786, 0.363, 5.41], [9.411, 6.372, 11.246], [10.112, 4.473, 6.797], [13.347, 7.48, 14.501], [6.609, 4.674, 4.861], [1.943, 13.444, 10.918], [10.035, 2.62, 2.819], [0.278, 14.023, 14.146], [7.304, 12.316, 1.0], [9.257, 0.127, 10.388], [2.87, 4.596, 8.4], [1.345, 10.472, 11.45], [5.809, 6.336, 1.107], [3.845, 3.755, 13.744], [11.008, 0.463, 7.683], [15.083, 13.063, 3.464], [7.761, 9.142, 13.789], [4.391, 10.75, 12.489], [9.308, 0.377, 14.621], [12.841, 10.99, 1.418], [13.498, 14.502, 9.767], [3.785, 12.648, 5.193], [13.231, 7.538, 3.709], [14.749, 2.791, 8.535], [14.89, 7.216, 7.584], [4.216, 1.473, 6.512], [0.821, 2.925, 4.932], [10.249, 13.875, 3.039], [7.263, 3.594, 0.958], [2.621, 1.004, 3.841], [7.234, 9.432, 9.546], [0.976, 14.554, 7.246], [8.967, 1.933, 6.505], [7.089, 13.851, 7.148], [12.948, 8.224, 10.657], [4.971, 2.129, 0.379], [8.978, 8.104, 5.888], [9.624, 5.883, 2.434], [6.136, 1.372, 8.782], [7.397, 11.822, 5.18], [8.496, 5.062, 13.701], [3.385, 8.529, 8.477], [12.557, 3.435, 3.692], [0.024, 4.505, 11.804], [10.56, 8.705, 12.18], [11.854, 2.955, 9.913], [9.288, 2.802, 11.175], [13.764, 10.936, 11.664], [1.107, 10.719, 15.05], [4.993, 6.901, 12.207], [7.811, 11.945, 10.73], [11.314, 10.948, 4.978], [6.751, 6.043, 8.761], [2.19, 1.147, 10.736], [2.984, 13.484, 14.359], [0.442, 4.825, 1.067], [5.52, 3.331, 11.602], [9.513, 8.647, 1.87], [3.979, 12.962, 9.086], [11.078, 7.741, 7.848], [5.77, 14.698, 12.484], [13.944, 4.749, 6.662], [4.026, 8.662, 0.801], [14.444, 10.685, 7.614], [12.839, 15.175, 1.239], [11.953, 3.489, 14.331]]}}, "structure_relaxed_by_dft": {"cubic_cell_side_angstrom": 15.314, "positions_angstrom": {"Si": [[4.583, 6.253, 7.766], [5.282, 14.792, 5.582], [5.44, 12.823, 11.1], [13.458, 5.222, 0.474], [9.634, 13.48, 0.652], [14.86, 1.309, 6.415], [11.764, 9.331, 3.015], [4.586, 1.218, 10.834], [13.276, 12.147, 9.437], [1.654, 14.125, 4.92], [7.763, 13.481, 3.234], [11.248, 1.598, 0.641], [6.79, 6.909, 14.134], [3.594, 8.374, 3.298], [12.048, 10.109, 7.216], [4.933, 6.365, 5.45], [12.336, 5.553, 2.512], [6.168, 9.229, 11.872], [1.784, 6.535, 9.254], [8.189, 5.822, 6.594], [1.553, 11.609, 2.244]], "Te": [[11.656, 14.654, 11.801], [11.175, 11.78, 14.788], [10.893, 11.684, 8.835], [14.933, 1.899, 1.248], [2.889, 6.031, 4.024], [0.867, 7.944, 0.267], [0.482, 1.487, 13.937], [3.568, 13.158, 1.984], [5.602, 8.718, 4.851], [1.342, 6.523, 11.753], [6.454, 0.312, 3.502], [1.668, 9.835, 4.025], [12.453, 5.469, 11.57], [12.79, 0.252, 5.432], [9.419, 6.769, 11.342], [10.278, 4.408, 6.704], [13.458, 7.469, 14.676], [6.746, 4.715, 4.861], [1.913, 13.498, 10.958], [10.17, 2.584, 2.801], [0.268, 14.066, 14.192], [7.32, 12.458, 0.957], [9.367, 0.16, 10.457], [2.881, 4.466, 8.355], [1.575, 10.564, 11.555], [5.896, 6.279, 1.09], [3.773, 3.794, 13.867], [11.09, 0.489, 7.722], [15.137, 13.012, 3.552], [7.753, 9.299, 13.874], [4.43, 10.96, 12.568], [9.405, 0.372, 14.653], [12.934, 10.999, 1.418], [13.557, 14.665, 9.736], [3.767, 12.714, 5.235], [13.378, 7.51, 3.746], [14.477, 2.894, 8.377], [14.947, 7.123, 8.039], [4.229, 1.541, 6.521], [0.849, 2.891, 4.913], [10.253, 13.957, 3.028], [7.376, 3.64, 0.857], [2.536, 0.91, 3.752], [7.215, 9.668, 9.622], [0.984, 14.74, 7.271], [9.024, 1.938, 6.504], [7.083, 13.99, 7.161], [13.064, 8.617, 10.953], [5.04, 2.196, 0.381], [9.13, 8.088, 5.92], [9.815, 5.739, 2.442], [6.057, 1.431, 8.728], [7.334, 11.946, 5.193], [8.705, 5.306, 13.67], [3.505, 8.326, 8.754], [12.727, 3.288, 3.682], [15.071, 4.308, 11.706], [10.576, 9.016, 12.442], [11.637, 3.216, 10.107], [9.193, 2.779, 11.468], [13.968, 11.145, 11.717], [1.205, 10.739, 15.146], [4.991, 7.071, 12.344], [7.831, 12.12, 10.797], [11.372, 10.959, 4.944], [6.893, 5.974, 8.793], [2.115, 1.176, 10.651], [2.955, 13.63, 14.574], [0.555, 4.699, 0.968], [5.371, 3.455, 11.654], [9.744, 8.51, 1.812], [3.94, 13.015, 9.096], [11.24, 7.759, 7.787], [5.73, 14.932, 12.45], [14.078, 4.956, 6.551], [4.096, 8.668, 0.883], [14.465, 10.846, 7.64], [12.898, 15.114, 1.158], [12.049, 3.494, 14.449]]}}, "run_times": ["melt and quench on a learned NEP in LAMMPS, and an anneal on PET-MAD-S 1.6, 6 runs (100 atoms): 992 to 1,423 s each on 4 vCPUs (AMD EPYC, Intel Xeon).", "r²SCAN+rVV10 relaxation in VASP, 6 runs (100 atoms): 396 to 2,559 s each on 16 vCPUs (AMD EPYC, Intel Xeon).", "r²SCAN response to a field in VASP, 2 runs (100 atoms): 2,568 to 2,966 s each on 16 vCPUs (AMD EPYC, Intel Xeon).", "r²SCAN+rVV10 force constants in VASP, 2 runs (100 atoms): 705 to 1,020 s each on 16 vCPUs (AMD EPYC, Intel Xeon).", "r²SCAN+rVV10 elastic constants in VASP, 6 runs (100 atoms): 931 to 1,253 s each on 16 vCPUs (AMD EPYC, Intel Xeon).", "HSE06 levels in VASP, 4 runs (100 atoms): 154 to 208 s each on 16 vCPUs (AMD EPYC).", "r²SCAN optical spectrum in VASP, 4 runs (100 atoms): 598 to 1,017 s each on 16 vCPUs (AMD EPYC, Intel Xeon).", "r²SCAN response to a field in VASP, with no result, 2 runs: 98 to 6,833 s each on 16 vCPUs (AMD EPYC)."]}